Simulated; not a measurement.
{"material": "amorphous Al₆₂Si₂₉Hf₉ oxide", "family": "amorphous high-κ oxides", "design": {"base": "Al", "second": "Hf", "second_percent": 9, "third": "Si", "third_percent": 29, "fourth": null, "fourth_percent": 0, "nitrogen": 0}, "nominal_atomic_percent": {"Al": 23.05, "Hf": 3.35, "O": 62.83, "Si": 10.78}, "method": "One cell of this glass, which learned potentials quenched from the melt and DFT then relaxed. One cell's values scatter about the glass's. Springs kept the hot anions from pairing. So fast a quench leaves more disorder than a real glass has, and the composition may really crystallise or unmix. VASP then calculated the cells in r²SCAN+rVV10 at one k-point, without spin. A cell counts as relaxed if no force is over 0.15 eV/Å. A learned potential proposes how the ions follow a strain or a field, and directions in which it slides are pinned. That can leave one cell's modulus a fifth too high. The moduli are Voigt's averages, an upper bound. Neighbours are counted within 1.32 times the cation's usual distance to its three nearest anions, and their means are over the cations. The mean bond length averages each kind of bond's median. The formation energy is from the elements' crystals and molecules, whose runs had their own cutoff and k-meshes, with no correction. The electrons' responses are plain r²SCAN's. The spectrum is of independent electrons on a finer mesh, with the empty bands raised by HSE06's shift. Tauc's line is fitted where α is 30,000 to 200,000 per cm, and no gap is given where it ends well below the cells' lowest transitions. The index is at 633 nm, from ε∞ in a finite field, with that spectrum's dispersion.", "check_against_measurements": {"summary": "Against measurements on dense films and bulk glasses of oxides and oxynitrides, this method's mean error, and its root-mean-square error in a change, were: density 1% low and 5% (45 cases); Young's modulus 18% low and 21% (29 cases); index 1% high and 3% (34 cases); dielectric constant κ 3% low and 37% (76 cases); Tauc gap 13% low and 23% (31 cases, and 1 with no value). Over amorphous materials of all sorts, they were 1% high and 2% for 50 bond lengths, and 1% high and 13% for 53 coordination numbers. No formation energy or thermal conductivity was compared.", "properties": {"density": {"bar": "met", "least_change_taken_as_resolved": "12%"}, "Young's modulus": {"bar": "missed, with an error in a change of 21% (23% among films), against a bar of 11% and 64% for predicting no change", "least_change_taken_as_resolved": "26%"}, "refractive index": {"bar": "missed, with an error in a change of 4.1% among films, against a bar of 3.5% and 19% for predicting no change", "least_change_taken_as_resolved": "7%"}, "dielectric constant κ": {"bar": "missed, with an error in a change of 37% (45% among films), against a bar of 15% and 90% for predicting no change", "least_change_taken_as_resolved": "57%"}, "Tauc gap": {"bar": "missed, with an error in a change of 23%, against a bar of 9% and 39% for predicting no change", "least_change_taken_as_resolved": "26%"}, "mean bond length": {"bar": "missed, with an error in a change of 2.7% among films, against a bar of 2% and 22% for predicting no change", "least_change_taken_as_resolved": "4%"}, "mean coordination number": {"bar": "missed, with an error in a change of 13% (15% among films), against a bar of 10% and 69% for predicting no change", "least_change_taken_as_resolved": "17%"}}}, "atoms_in_the_cell": {"Al": 24, "Hf": 3, "O": 64, "Si": 11}, "density_g_per_cm3": 3.531, "youngs_modulus_gpa": 140.313, "mean_coordination": 4.474, "mean_bond_length_angstrom": 1.795, "formation_energy_ev_per_atom": -3.165, "static_dielectric_constant": 7.971, "refractive_index": 1.667, "tauc_gap_ev": 6.12, "bulk_modulus_gpa": 114.532, "shear_modulus_gpa": 54.141, "electronic_dielectric_constant": 2.739, "hse06_gap_between_levels_at_gamma_ev": 5.392, "failures": [], "structure_from_the_learned_potential": {"cubic_cell_side_angstrom": 10.59, "positions_angstrom": {"Al": [[8.182, 4.559, 8.636], [8.143, 9.486, 3.82], [6.081, 10.537, 1.319], [8.033, 2.045, 3.723], [3.172, 9.777, 8.443], [1.367, 1.173, 10.043], [2.56, 1.141, 4.378], [10.458, 6.819, 8.375], [8.762, 7.532, 1.253], [4.851, 5.384, 4.777], [8.598, 9.33, 8.971], [10.565, 5.488, 0.035], [4.031, 1.68, 10.32], [6.156, 8.979, 7.083], [9.598, 1.822, 8.744], [3.534, 5.781, 7.656], [4.071, 5.703, 2.257], [0.379, 9.351, 3.841], [0.508, 2.473, 6.734], [2.787, 7.926, 3.537], [6.931, 2.268, 10.357], [9.094, 7.568, 6.211], [8.044, 0.72, 6.42], [4.895, 2.778, 3.701]], "Hf": [[1.573, 8.211, 0.553], [9.457, 0.14, 0.895], [4.796, 7.553, 10.422]], "O": [[9.414, 8.804, 4.999], [9.491, 1.599, 6.94], [8.67, 8.925, 0.145], [9.572, 4.326, 0.928], [2.942, 7.18, 6.906], [10.589, 4.05, 6.184], [5.074, 5.705, 6.693], [10.43, 6.951, 1.112], [8.621, 3.394, 4.59], [5.55, 7.712, 8.322], [1.829, 9.417, 7.368], [0.847, 10.135, 0.255], [4.361, 3.604, 5.307], [9.23, 8.007, 8.066], [0.847, 3.284, 2.404], [9.677, 5.406, 9.04], [1.404, 8.522, 2.569], [2.706, 4.323, 7.244], [10.417, 1.933, 0.251], [9.162, 1.926, 2.325], [7.587, 9.934, 7.603], [4.908, 1.177, 1.123], [2.388, 1.959, 0.733], [3.861, 3.319, 9.736], [6.399, 2.127, 3.34], [7.814, 6.347, 0.413], [5.788, 9.046, 0.462], [3.263, 7.16, 1.342], [3.11, 4.416, 1.371], [3.662, 5.833, 9.44], [5.681, 1.541, 9.282], [8.136, 4.65, 6.9], [1.395, 4.527, 10.201], [4.105, 9.019, 3.504], [4.32, 0.75, 4.536], [8.233, 2.853, 9.191], [4.966, 4.472, 3.184], [4.067, 2.009, 7.346], [8.926, 6.025, 4.927], [9.528, 9.735, 2.646], [7.632, 5.127, 2.656], [2.929, 0.652, 9.342], [0.324, 7.095, 6.678], [6.7, 5.469, 8.785], [5.466, 6.026, 1.166], [2.073, 2.206, 5.812], [7.277, 7.386, 6.671], [6.275, 6.37, 4.504], [4.839, 10.175, 7.698], [6.466, 10.027, 3.021], [8.244, 0.524, 4.682], [3.133, 2.442, 3.212], [7.511, 0.803, 0.617], [3.212, 8.656, 9.811], [6.055, 9.382, 5.379], [3.497, 6.323, 3.884], [1.025, 7.076, 9.573], [0.755, 2.088, 8.499], [1.139, 0.305, 4.067], [1.65, 8.368, 4.912], [6.708, 3.774, 0.555], [8.046, 7.683, 2.977], [6.564, 1.569, 6.739], [9.396, 0.223, 9.324]], "Si": [[5.379, 1.192, 7.715], [2.35, 3.023, 1.927], [5.192, 9.978, 4.144], [9.119, 4.432, 5.656], [1.692, 8.059, 6.494], [6.305, 6.399, 7.556], [10.105, 2.979, 1.523], [7.667, 6.274, 3.775], [3.34, 3.099, 6.462], [6.936, 5.222, 1.172], [2.98, 4.531, 10.202]]}}, "structure_relaxed_by_dft": {"cubic_cell_side_angstrom": 10.576, "positions_angstrom": {"Al": [[8.163, 4.551, 8.625], [8.13, 9.475, 3.815], [6.072, 10.518, 1.317], [8.025, 2.044, 3.72], [3.175, 9.758, 8.436], [1.369, 1.166, 10.028], [2.551, 1.144, 4.374], [10.457, 6.798, 8.349], [8.755, 7.534, 1.259], [4.833, 5.378, 4.769], [8.595, 9.315, 8.959], [10.56, 5.493, 0.023], [4.026, 1.668, 10.324], [6.155, 8.967, 7.075], [9.602, 1.825, 8.744], [3.526, 5.78, 7.649], [4.059, 5.697, 2.254], [0.371, 9.34, 3.835], [0.512, 2.481, 6.729], [2.779, 7.912, 3.515], [6.935, 2.266, 10.332], [9.085, 7.566, 6.202], [8.043, 0.723, 6.415], [4.883, 2.774, 3.7]], "Hf": [[1.574, 8.203, 0.552], [9.444, 0.146, 0.894], [4.804, 7.531, 10.4]], "O": [[9.41, 8.797, 4.988], [9.489, 1.604, 6.934], [8.658, 8.917, 0.145], [9.555, 4.336, 0.916], [2.95, 7.185, 6.899], [0.001, 4.066, 6.199], [5.063, 5.692, 6.682], [10.42, 6.946, 1.115], [8.63, 3.39, 4.581], [5.54, 7.699, 8.306], [1.822, 9.414, 7.361], [0.846, 10.122, 0.248], [4.348, 3.603, 5.302], [9.232, 7.994, 8.052], [0.834, 3.282, 2.4], [9.66, 5.394, 9.015], [1.393, 8.514, 2.561], [2.696, 4.321, 7.252], [10.398, 1.937, 0.236], [9.141, 1.924, 2.315], [7.591, 9.919, 7.586], [4.869, 1.147, 1.153], [2.376, 1.957, 0.735], [3.878, 3.31, 9.741], [6.39, 2.126, 3.35], [7.798, 6.355, 0.417], [5.793, 9.028, 0.455], [3.255, 7.15, 1.346], [3.095, 4.413, 1.37], [3.658, 5.821, 9.43], [5.675, 1.531, 9.282], [8.108, 4.652, 6.886], [1.388, 4.505, 10.182], [4.107, 8.995, 3.487], [4.308, 0.743, 4.531], [8.229, 2.849, 9.175], [4.958, 4.466, 3.177], [4.058, 2.005, 7.338], [8.913, 6.02, 4.922], [9.512, 9.716, 2.636], [7.623, 5.118, 2.654], [2.934, 0.644, 9.34], [0.332, 7.083, 6.654], [6.682, 5.458, 8.78], [5.452, 6.013, 1.162], [2.065, 2.207, 5.805], [7.275, 7.377, 6.664], [6.26, 6.362, 4.501], [4.836, 10.157, 7.689], [6.466, 10.008, 3.014], [8.231, 0.525, 4.677], [3.122, 2.448, 3.218], [7.494, 0.805, 0.614], [3.211, 8.63, 9.796], [6.05, 9.365, 5.371], [3.484, 6.314, 3.882], [1.02, 7.039, 9.568], [0.774, 2.078, 8.485], [1.125, 0.315, 4.054], [1.66, 8.371, 4.899], [6.703, 3.766, 0.55], [8.03, 7.679, 2.976], [6.564, 1.57, 6.737], [9.386, 0.224, 9.311]], "Si": [[5.373, 1.19, 7.709], [2.34, 3.022, 1.93], [5.187, 9.96, 4.134], [9.108, 4.435, 5.65], [1.694, 8.057, 6.479], [6.301, 6.382, 7.538], [10.079, 2.984, 1.512], [7.653, 6.267, 3.773], [3.33, 3.098, 6.461], [6.927, 5.216, 1.169], [2.974, 4.516, 10.187]]}}, "run_times": ["melt and quench on the learned potential PET-MAD-S 1.6 (with VASP's single points, to correct its pressure), 6 runs (97 to 102 atoms): 6,472 to 7,881 s each on 4 vCPUs (AMD EPYC).", "r²SCAN+rVV10 relaxation in VASP, 6 runs (97 to 102 atoms): 178 to 663 s each on 16 vCPUs (AMD EPYC, Intel Xeon).", "r²SCAN response to a field in VASP, 4 runs (100 to 102 atoms): 540 to 1,132 s each on 16 vCPUs (AMD EPYC, Intel Xeon).", "r²SCAN+rVV10 force constants in VASP, 4 runs (100 to 102 atoms): 411 to 706 s each on 16 vCPUs (AMD EPYC, Intel Xeon).", "r²SCAN+rVV10 elastic constants in VASP, 6 runs (97 to 102 atoms): 766 to 1,326 s each on 16 vCPUs (AMD EPYC, Intel Xeon).", "HSE06 levels in VASP, 4 runs (100 to 102 atoms): 146 to 168 s each on 16 vCPUs (AMD EPYC).", "r²SCAN optical spectrum in VASP, 4 runs (100 to 102 atoms): 428 to 563 s each on 16 vCPUs (AMD EPYC, Intel Xeon)."]}